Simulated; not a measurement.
{"formula": "Sc2PdAl6", "space_group": "P-3m1", "property": "Bader charges", "method": {"name": "r²SCAN, with Bader's analysis of the density", "program": "our DFT code", "known_error": "In our tests on over 100 crystals, our DFT code's and VASP's mean charges of an element differed by 0.01 e in the median, and by about 0.3 e at most, in perchlorates, where our DFT code's match a calculation with all the electrons."}, "notes": ["A Bader charge is not an oxidation state: in a salt it's usually smaller, and in an alloy it also counts how the atoms share the space.", "Our own script averages the atoms' charges, and gives any maximum of the density on a bond between two like atoms of a non-metal or metalloid to those atoms.", "Electrons between the atoms, as in an electride, count as an atom's unless the density has a maximum there."], "values": {"mean_charges_e": {"Sc": 1.45, "Pd": -3.03, "Al": 0.02}, "mean_basin_volumes_Å3": {"Sc": 12.5, "Pd": 29.5, "Al": 17.2}}, "structure": {"cell": {"a": 5.596, "c": 5.829}, "sites": [["Sc", "2d", "1/3", "2/3", 0.1236], ["Pd", "1a", 0, 0, 0], ["Al", "6i", 0.173, 0.827, 0.6816]], "relaxed_in": "r²SCAN", "starting_structure": "a calculated one from the Alexandria database"}, "ground_state": {"method": "r²SCAN", "program": "our DFT code", "energy_above_hull_meV_per_atom": 94, "magnetic_order": "none"}, "run_times": {"this_property": ["Our DFT code, r²SCAN single point with Bader charges (9 atoms, 675 k-points): 25 s on 4 vCPUs (Intel Xeon)."]}}